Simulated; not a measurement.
{"formula": "NaNbO3", "space_group": "Pbcm", "property": "relaxed structure and ground state", "method": {"name": "BLYP", "program": "dft", "in_general": "The crystal is relaxed with density functional theory in a plane-wave PAW code, using BLYP, a GGA functional, with spin. DFT starts from a learned potential's guess (PET-MAD or PET-OMat) where that lies near the starting structure, and from the starting structure too where the guess goes far. A few collinear magnetic orders are tried wherever a moment survives, and the relaxation keeps the starting symmetry unless such an order lowers it. All this is at 0 K, for perfectly ordered crystals, without zero-point energy, spin–orbit coupling, a Hubbard U or long-range dispersion forces."}, "structure": {"cell": {"a": 5.614, "b": 5.705, "c": 15.692}, "sites": [["Na", "4c", 0.2594, 0.25, 0], ["Na", "4d", 0.2586, 0.2034, 0.25], ["Nb", "8e", 0.2435, 0.7221, 0.1252], ["O", "4c", 0.6869, 0.25, 0], ["O", "4d", 0.1879, 0.7754, 0.25], ["O", "8e", 0.0379, 0.0458, 0.1091], ["O", "8e", 0.4579, 0.029, 0.6414]], "relaxed_in": "BLYP", "starting_structure": "a measured one from the Crystallography Open Database", "before_relaxation": {"space_group": "Pbcm", "cell": {"a": 5.501, "b": 5.562, "c": 15.537}, "sites": [["Na", "4c", 0.229, 0.25, 0], ["Na", "4d", 0.229, 0.217, 0.25], ["Nb", "8e", 0.2531, 0.7344, 0.1251], ["O", "4c", 0.678, 0.25, 0], ["O", "4d", 0.213, 0.778, 0.25], ["O", "8e", 0.035, 0.022, 0.113], ["O", "8e", 0.477, 0.051, 0.651]]}}, "values": {"volume_Å3_per_atom": 12.57, "density_g_per_cm3": 4.33, "formation_energy_eV_per_atom": -2.661, "band_gap_eV": 2.49, "least_direct_gap_eV": 2.49, "magnetic_order": "none"}, "measured": ["Measured at an unlisted temperature: a = 5.501 Å, b = 5.562 Å and c = 15.537 Å (Mishchuk et al., Inorganic Materials, 2004; COD 9014348). The relaxed volume is 5.7% larger. In the measured cell, the relaxed fractional coordinates put every atom within 0.22 Å of its measured place. One Nb atom's nearest neighbours in the measured crystal include O at 1.95 Å, and in the relaxed one those two lie 2.21 Å apart, while another O has come from 2.05 to 1.89 Å."], "notes_on_the_results": {"notes": ["Relaxed NaNbO₃: space group Pbcm, 40 atoms in the primitive cell, 12.57 Å³ per atom, 4.33 g/cm³", "Neighbours: Na1 has 9 O (3 at 2.40 to 2.42 and 6 at 2.79 to 2.93 Å) [3 more O at 3.16 to 3.21 Å]. Na2 has 9 O (8 at 2.47 to 2.69 and 1 at 3.13 Å) [1 more O at 3.29 Å]. Nb has 6 O at 1.89 to 2.21 Å [NbO₆ octahedron, uneven bonds, angles 83 to 98°]. O1 has 2 Nb at 2.01 Å (158° apart) and 3 Na (1 at 2.40 and 2 at 2.87 Å). O2 has 2 Nb at 2.01 Å (155° apart) and 3 Na (1 at 2.47, 1 at 2.54 and 1 at 3.13 Å). O3 and O4 have 2 Nb (1 at 1.89 and 1 at 2.19 to 2.21 Å) and 3 Na at 2.42 to 2.93 Å. The shortest Na–Nb distance is 3.33 Å, Nb–Nb 3.92 Å and Na–Na 3.93 Å.", "DFT ends in this structure both from the starting structure and from a learned potential's guess.", "Formation energy: −2.661 eV per atom, from bcc Na (space group Im-3m), bcc Nb (space group Im-3m) and O₂ molecules.", "Magnetism: no moments survive from a start with parallel spins.", "Band gap (BLYP): 2.49 eV, direct, at Γ."]}, "run_times": {"this_calculation": ["The learned potential PET-MAD, first guess at the structure, which DFT may not use (40 atoms): 10 s on 4 vCPUs (AMD EPYC).", "BLYP single point, 2 runs (40 atoms, 18 k-points, spin-polarised): 23 to 73 s each on 4 vCPUs.", "BLYP single point (40 atoms, 80 k-points): 12 s on 16 vCPUs (Intel Xeon).", "BLYP relaxation (40 atoms, 18 k-points, 7 steps): 12 s on 16 vCPUs (Intel Xeon).", "BLYP relaxation (40 atoms, 12 k-points, 8 steps): 28 s on 4 vCPUs (AMD EPYC).", "BLYP single point with band energies, 2 runs (40 atoms, 18 k-points): 9 s (bands at 31 k-points) and 10 s (bands at 48 k-points) on 16 vCPUs (AMD EPYC).", "Together these used 20 vCPU-minutes."]}}